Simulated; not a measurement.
{"formula": "AcH2I", "space_group": "P-3m1", "property": "electric field gradients and quadrupole couplings", "method": {"name": "r²SCAN+rVV10", "program": "dft", "known_error": "In our tests on 74 crystals, 83 quadrupole couplings of various elements lay typically 10% from the measured ones, and within 25% four times in five, though small ones can be far off."}, "notes": ["The gradients are for atoms at rest. Vzz is the tensor's principal value of largest size. A coupling is the size of eQVzz/h, for the isotope's tabulated quadrupole moment Q (Stone, IAEA, INDC(NDS)-0833, 2021). A site's number counts its element's sites in the structure's order.", "Spin–orbit coupling is left out, which can move the gradients at and beside I. In our tests it moved some heavy elements' by next to nothing, and Bi's in Bi₂Se₃ by over half.", "We haven't compared a gradient at Ac with measurement, so the known error doesn't cover it.", "Our tests had no ²H.", "The remaining notes are on the crystal's structure and ground state.", "The gap in r²SCAN+rVV10 is typically 20 to 30% too narrow, by our tests."], "structure": {"cell": {"a": 4.272, "c": 11.628}, "sites": [["Ac", "2d", "1/3", "2/3", 0.154], ["H", "2c", 0, 0, 0.1353], ["H", "2d", "1/3", "2/3", 0.9367], ["I", "2d", "1/3", "2/3", 0.6485]], "relaxed_in": "r²SCAN+rVV10", "starting_structure": "a calculated one from the Alexandria database"}, "values": {"sites": {"Ac": {"Vzz_1e21_V_per_m2": 9.92, "asymmetry": 0.0}, "H1": {"Vzz_1e21_V_per_m2": -0.35, "asymmetry": 0.0, "isotope": "2H", "quadrupole_coupling_size_MHz": 0.024, "highest_NQR_line_MHz": 0.018}, "H2": {"Vzz_1e21_V_per_m2": 0.113, "asymmetry": 0.0, "isotope": "2H", "quadrupole_coupling_size_MHz": 0.0078, "highest_NQR_line_MHz": 0.0058}, "I": {"Vzz_1e21_V_per_m2": 5.41, "asymmetry": 0.0, "Vzz_axis": "along c (towards a neighbouring H)", "isotope": "127I", "quadrupole_coupling_size_MHz": 89.9, "highest_NQR_line_MHz": 27.0}}}, "ground_state": {"method": "r²SCAN+rVV10", "program": "dft", "energy_above_hull_meV_per_atom": 0, "magnetic_order": "none"}, "notes_on_the_results": {"notes": ["By Löwdin's projections, I's p orbital along the axis of Vzz holds 1.70 electrons, and the two across it 1.72 each on average. These counts move charge from anions to cations, so they compare only between sites with like neighbours, and to about 0.03 electron. In our tests an imbalance of under 0.2 electron followed the gradient poorly."]}, "run_times": {"this_property": ["r²SCAN+rVV10 single point with electric field gradients (8 atoms, 243 k-points): 24 s on 4 vCPUs (Intel Xeon).", "r²SCAN+rVV10 single point (8 atoms, 243 k-points): 27 s on 4 vCPUs (Intel Xeon).", "Together these used 3.4 vCPU-minutes."]}}